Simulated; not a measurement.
{"material": "amorphous B₆₁Si₂₈Zr₁₁ oxide", "family": "silicate glasses and oxynitrides", "design": {"base": "B", "second": "Si", "second_percent": 28, "third": "Zr", "third_percent": 11, "fourth": null, "fourth_percent": 0, "nitrogen": 0}, "nominal_atomic_percent": {"B": 22.63, "O": 62.89, "Si": 10.39, "Zr": 4.08}, "method": "One cell of this glass, which learned potentials quenched from the melt and DFT then relaxed. One cell's values scatter about the glass's. Springs kept the hot anions from pairing. So fast a quench leaves more disorder than a real glass has, and the composition may really crystallise or unmix. VASP then calculated the cells in r²SCAN+rVV10 at one k-point, without spin. A cell counts as relaxed if no force is over 0.15 eV/Å. A learned potential proposes how the ions follow a strain or a field, and directions in which it slides are pinned. That can leave one cell's modulus a fifth too high. The moduli are Voigt's averages, an upper bound. Neighbours are counted within 1.32 times the cation's usual distance to its three nearest anions, and their means are over the cations. The mean bond length averages each kind of bond's median. The formation energy is from the elements' crystals and molecules, whose runs had their own cutoff and k-meshes, with no correction. The electrons' responses are plain r²SCAN's. The spectrum is of independent electrons on a finer mesh, with the empty bands raised by HSE06's shift. Tauc's line is fitted where α is 30,000 to 200,000 per cm, and no gap is given where it ends well below the cells' lowest transitions. The index is at 633 nm, from ε∞ in a finite field, with that spectrum's dispersion.", "check_against_measurements": {"summary": "Against measurements on dense films and bulk glasses of oxides and oxynitrides, this method's mean error, and its root-mean-square error in a change, were: density 1% low and 5% (45 cases); Young's modulus 18% low and 21% (29 cases); index 1% high and 3% (34 cases); dielectric constant κ 3% low and 37% (76 cases); Tauc gap 13% low and 23% (31 cases, and 1 with no value). Over amorphous materials of all sorts, they were 1% high and 2% for 50 bond lengths, and 1% high and 13% for 53 coordination numbers. No formation energy or thermal conductivity was compared.", "properties": {"density": {"bar": "met", "least_change_taken_as_resolved": "12%"}, "Young's modulus": {"bar": "missed, with an error in a change of 21% (23% among films), against a bar of 11% and 64% for predicting no change", "least_change_taken_as_resolved": "26%"}, "refractive index": {"bar": "missed, with an error in a change of 4.1% among films, against a bar of 3.5% and 19% for predicting no change", "least_change_taken_as_resolved": "7%"}, "dielectric constant κ": {"bar": "missed, with an error in a change of 37% (45% among films), against a bar of 15% and 90% for predicting no change", "least_change_taken_as_resolved": "57%"}, "Tauc gap": {"bar": "missed, with an error in a change of 23%, against a bar of 9% and 39% for predicting no change", "least_change_taken_as_resolved": "26%"}, "mean bond length": {"bar": "missed, with an error in a change of 2.7% among films, against a bar of 2% and 22% for predicting no change", "least_change_taken_as_resolved": "4%"}, "mean coordination number": {"bar": "missed, with an error in a change of 13% (15% among films), against a bar of 10% and 69% for predicting no change", "least_change_taken_as_resolved": "17%"}}}, "atoms_in_the_cell": {"B": 22, "O": 61, "Si": 10, "Zr": 4}, "density_g_per_cm3": 2.418, "youngs_modulus_gpa": 47.038, "mean_coordination": 3.583, "mean_bond_length_angstrom": 1.559, "formation_energy_ev_per_atom": -2.774, "bulk_modulus_gpa": 31.674, "shear_modulus_gpa": 18.778, "failures": [], "structure_from_the_learned_potential": {"cubic_cell_side_angstrom": 10.798, "positions_angstrom": {"B": [[6.283, 2.654, 10.499], [3.854, 9.002, 9.63], [6.312, 0.631, 2.114], [1.163, 2.429, 6.279], [5.9, 8.422, 2.893], [3.56, 6.083, 6.383], [9.458, 4.714, 8.885], [1.193, 7.224, 6.961], [3.806, 7.003, 0.305], [2.522, 2.628, 0.631], [0.312, 5.261, 10.53], [4.783, 8.034, 7.149], [7.058, 6.795, 1.339], [8.385, 8.885, 6.235], [0.461, 7.981, 2.69], [10.261, 10.075, 3.09], [2.214, 9.327, 7.758], [5.335, 7.082, 9.254], [1.604, 0.974, 9.938], [0.087, 0.865, 7.844], [9.471, 6.757, 6.527], [8.044, 9.332, 3.846]], "O": [[0.305, 4.962, 1.067], [5.517, 2.539, 4.69], [1.166, 0.815, 8.684], [4.651, 0.987, 7.012], [4.907, 6.522, 10.426], [3.159, 3.813, 0.698], [3.198, 6.352, 1.296], [2.125, 4.709, 2.969], [5.76, 1.482, 9.988], [6.335, 7.23, 2.424], [6.046, 3.675, 7.334], [4.128, 10.57, 4.675], [3.264, 8.195, 10.692], [2.702, 9.612, 9.027], [7.118, 1.294, 2.977], [6.517, 7.105, 8.712], [0.145, 8.987, 3.573], [8.903, 10.094, 3.145], [9.725, 0.336, 8.322], [0.878, 6.4, 10.043], [7.52, 1.615, 7.806], [4.341, 7.883, 8.558], [8.852, 7.917, 7.11], [0.033, 6.626, 6.634], [5.178, 9.245, 6.742], [7.199, 3.884, 3.179], [7.951, 10.079, 6.691], [4.589, 8.766, 2.768], [3.682, 4.791, 6.244], [4.945, 0.568, 2.301], [2.36, 2.076, 10.188], [7.097, 3.417, 9.739], [10.51, 4.323, 9.665], [8.835, 3.868, 7.94], [0.47, 6.713, 3.152], [1.198, 8.378, 7.786], [4.674, 6.943, 6.387], [7.073, 5.45, 1.118], [2.683, 9.853, 6.636], [0.254, 1.364, 6.607], [9.021, 5.985, 9.018], [6.817, 10.791, 0.987], [7.402, 10.197, 9.275], [8.789, 5.826, 5.88], [8.226, 2.583, 5.096], [0.684, 8.306, 1.395], [7.718, 7.641, 0.523], [2.471, 2.265, 6.14], [2.003, 2.004, 1.74], [4.818, 4.717, 2.532], [10.316, 4.346, 3.52], [2.565, 10.342, 2.528], [0.065, 0.344, 2.491], [9.976, 8.799, 9.774], [4.936, 9.768, 10.048], [6.002, 3.021, 0.976], [2.358, 6.752, 6.527], [0.492, 3.609, 6.103], [8.438, 8.587, 4.922], [1.325, 0.044, 0.162], [6.727, 9.326, 3.492]], "Si": [[7.324, 3.184, 8.133], [4.067, 10.281, 3.105], [1.496, 0.464, 1.773], [6.185, 10.749, 10.288], [6.995, 2.516, 4.053], [0.58, 5.167, 2.66], [4.18, 10.476, 6.279], [8.158, 0.191, 8.015], [6.278, 4.31, 1.941], [3.341, 4.859, 1.93]], "Zr": [[8.34, 7.748, 9.447], [0.976, 8.384, 10.271], [4.445, 2.906, 6.282], [9.566, 4.047, 5.319]]}}, "structure_relaxed_by_dft": {"cubic_cell_side_angstrom": 10.85, "positions_angstrom": {"B": [[6.253, 2.575, 10.465], [4.075, 9.132, 9.794], [6.484, 0.635, 2.129], [1.199, 2.398, 6.389], [5.966, 8.357, 2.763], [3.375, 6.127, 6.542], [9.431, 4.851, 8.873], [1.286, 7.532, 7.275], [3.716, 7.042, 0.236], [2.355, 2.59, 0.491], [0.117, 5.248, 10.684], [4.729, 8.134, 7.225], [7.062, 6.719, 1.208], [8.175, 8.994, 6.177], [0.439, 7.955, 2.84], [10.403, 10.102, 3.201], [2.531, 9.628, 8.024], [5.374, 7.028, 9.328], [1.534, 0.752, 9.968], [0.097, 0.615, 7.823], [9.619, 7.131, 6.667], [8.102, 9.373, 3.741]], "O": [[0.091, 4.957, 1.173], [5.477, 2.65, 4.618], [1.089, 0.328, 8.759], [4.788, 1.066, 6.949], [4.822, 6.507, 10.473], [2.916, 3.822, 0.502], [3.031, 6.373, 1.173], [2.078, 4.668, 2.876], [5.782, 1.369, 9.958], [6.292, 7.14, 2.271], [6.08, 3.69, 7.283], [4.207, 10.612, 4.685], [3.242, 8.284, 10.675], [3.326, 10.057, 9.069], [7.19, 1.324, 3.065], [6.576, 6.881, 8.849], [0.166, 8.98, 3.719], [9.05, 10.196, 3.24], [9.732, 0.087, 8.126], [0.763, 6.35, 10.2], [7.671, 1.667, 7.843], [4.521, 7.972, 8.652], [8.573, 8.051, 7.107], [10.837, 7.672, 6.969], [5.201, 9.315, 6.792], [7.113, 3.929, 3.056], [7.77, 10.227, 6.57], [4.66, 8.714, 2.875], [3.669, 4.861, 6.349], [5.125, 0.415, 2.272], [2.035, 2.008, 10.126], [7.037, 3.386, 9.715], [10.287, 4.366, 9.824], [8.786, 4.018, 7.921], [0.45, 6.677, 3.279], [1.745, 8.482, 8.256], [4.356, 7.126, 6.44], [7.027, 5.381, 0.94], [2.742, 10.046, 6.758], [0.354, 1.288, 6.701], [9.211, 6.183, 8.826], [7.082, 0.165, 0.956], [7.46, 10.216, 9.235], [9.35, 6.039, 5.972], [8.168, 2.806, 5.124], [0.608, 8.283, 1.531], [7.794, 7.573, 0.453], [2.502, 2.279, 6.16], [2.079, 1.914, 1.653], [4.711, 4.692, 2.279], [10.38, 4.298, 3.67], [2.709, 10.334, 2.516], [0.214, 0.274, 2.578], [10.029, 8.78, 9.845], [5.24, 9.587, 10.431], [5.944, 2.933, 0.887], [2.074, 6.564, 6.796], [0.472, 3.561, 6.303], [8.272, 8.636, 4.882], [1.41, 10.709, 0.199], [6.912, 9.288, 3.1]], "Si": [[7.337, 3.22, 8.121], [4.197, 10.262, 3.126], [1.606, 0.368, 1.788], [6.345, 10.762, 10.38], [6.984, 2.628, 4.033], [0.516, 5.143, 2.737], [4.251, 10.581, 6.296], [8.147, 0.174, 7.93], [6.201, 4.273, 1.786], [3.212, 4.849, 1.747]], "Zr": [[8.334, 7.837, 9.414], [0.918, 8.309, 10.466], [4.455, 2.977, 6.256], [9.648, 4.121, 5.488]]}}, "run_times": ["melt and quench on the learned potential PET-MAD-S 1.6 (with VASP's single points, to correct its pressure), 6 runs (97 to 100 atoms): 2,777 to 9,282 s each on 4 vCPUs (AMD EPYC, Intel Xeon).", "r²SCAN+rVV10 relaxation in VASP, 6 runs (97 to 100 atoms): 310 to 1,160 s each on 16 vCPUs (AMD EPYC, Intel Xeon).", "r²SCAN response to a field in VASP, 4 runs (97 atoms): 734 to 1,987 s each on 16 vCPUs (AMD EPYC, Intel Xeon).", "r²SCAN+rVV10 force constants in VASP, 4 runs (97 atoms): 529 to 719 s each on 16 vCPUs (AMD EPYC, Intel Xeon).", "r²SCAN+rVV10 elastic constants in VASP, 6 runs (97 to 100 atoms): 715 to 1,274 s each on 16 vCPUs (AMD EPYC, Intel Xeon).", "HSE06 levels in VASP, 4 runs (97 atoms): 107 to 166 s each on 16 vCPUs (AMD EPYC).", "r²SCAN optical spectrum in VASP, 4 runs (97 atoms): 423 to 662 s each on 16 vCPUs (AMD EPYC).", "r²SCAN response to a field in VASP (again, by damped steps, as the Born charges had missed their sum rule), 2 runs (97 atoms): 1,566 to 1,665 s each on 16 vCPUs (AMD EPYC)."]}